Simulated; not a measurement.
{"formula": "Y5RuRh4", "space_group": "P4/mmm", "property": "optical response and colour of a metal", "method": {"name": "r²SCAN", "program": "dft", "known_error": "In our tests on 21 metals, its reflectance near 633 nm missed the measured one by 4 percentage points in the median, but by 19 to 28 in copper, TiN and AuAl₂, and in an earlier test by 38 in VN."}, "notes": ["The spectrum is that of independent particles, without local fields or spin–orbit coupling. The free electrons' damping isn't calculated, but taken as 0.1 eV. The transitions between bands are smeared by 0.1 eV, and their lifetimes, which would smooth peaks and dips, are left out.", "A reflectance is a flat surface's at normal incidence, and the colour is that of its mirror reflection in daylight. They and ε are means over polarisations. The film is free-standing and has that mean ε, and the sunlight is AM1.5G. The sphere is far smaller than the wavelength, and a value for a range is a mean over photon energy. The dip is the lowest clear local minimum from 390 to 750 nm, and its place is only rough.", "The lowest plasmon is taken as the first energy at which ε₁ rises through zero with an ε₂ under 2, or under 5 if that zero is sharp. The strongest peak of energy loss can lie far higher. Over 8 eV ε₁ often grazes zero, so the plasmon can be many eV wide, and another zero could have counted. Its energy hasn't been tested against measurement."], "structure": {"cell": {"a": 3.415, "c": 17.021}, "sites": [["Y", "1a", 0, 0, 0], ["Y", "2g", 0, 0, 0.201], ["Y", "2g", 0, 0, 0.4022], ["Ru", "1d", 0.5, 0.5, 0.5], ["Rh", "2h", 0.5, 0.5, 0.1], ["Rh", "2h", 0.5, 0.5, 0.2986]], "relaxed_in": "r²SCAN", "starting_structure": "a calculated one from the Alexandria database"}, "values": {"unscreened_plasma_energy_of_free_electrons_eV": 4.34, "least_unscreened_plasma_energy_over_polarisations_eV": 4.21, "polarisation_of_plasmon_and_onset": "none, as they are those of the mean ε", "lowest_plasmon_eV": 11.38, "interband_onset_eV": null, "reflectance_percent": {"450 nm": 34, "550 nm": 43, "633 nm": 53, "650 nm": 56}, "permittivity_at_633_nm": {"ε1": -4.3, "ε2": 9.8}, "dip_in_reflectance": {"wavelength_nm": 450, "reflectance_percent": 34}, "interband_ε2": {"0.5 eV": 85, "0.75 eV": 45, "1 eV": 28, "1.25 eV": 19, "1.5 eV": 14, "2 eV": 9.3, "3 eV": 9.5, "5 eV": 9.7}, "plasmonic_quality_−ε1/ε2_at_633_nm": 0.44, "colour_CIELAB": {"L*": 72, "a*": 5, "b*": 10, "C*": 12}, "sunlight_absorbed_by_an_opaque_piece_percent": 40, "daylight_through_a_10_nm_film_percent": 43, "width_of_hyperbolic_range_eV": 0.0, "absorption_of_a_small_sphere_in_water_um2_per_um3": {"400 to 700 nm": 22, "700 to 1350 nm": 6.4}, "mean_interband_ε2_from_800_to_2500_nm": 34}, "ground_state": {"method": "r²SCAN", "program": "dft", "energy_above_hull_meV_per_atom": 4, "magnetic_order": "none"}, "notes_on_the_results": {"notes": ["The free electrons' plasma energy is 4.34 eV (4.2 across c and 4.6 along c). The mean ε₁ first rises through zero at 2.38 eV, but with an ε₂ of 8.5 that is too damped to count as a plasmon. The lowest zero that is sharp, or has little loss, is the plasmon at 11.38 eV.", "Up to 8 eV, the mean ε₂ of the transitions between bands has a local peak of 13 at 4.4 eV. It is already over 1 at 0.3 eV, the lowest energy that is looked at, so no onset is given. A clear window, in which it stays under 1 just above the plasmon, is looked for only where the plasmon lies under 5 eV.", "Between 0.5 and 5 eV, a small sphere of it in water absorbs with its most prominent peak at 2.36 eV, where its cross-section for each volume is 25 μm² per μm³ and ε is 0.21 + 7.9i for the polarisation that absorbs most. By 5 eV that cross-section has risen further, to 53. The sphere's plasmon needs ε₁ near −3.5 and a small ε₂."]}, "run_times": {"this_property": ["r²SCAN single point with independent-particle optics (10 atoms, 324 k-points, 162-point k-mesh for the optics, 178 bands, k·p interpolation between the k-points): 2.3 min on 4 vCPUs (AMD EPYC)."]}}